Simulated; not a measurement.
{"formula": "MgAg2Zn3", "space_group": "Fmmm", "property": "electric field gradients and quadrupole couplings", "method": {"name": "r²SCAN", "program": "dft", "known_error": "In our tests on 74 crystals, 83 quadrupole couplings of various elements lay typically 10% from the measured ones, and within 25% four times in five, though small ones can be far off."}, "notes": ["The gradients are for atoms at rest. Vzz is the tensor's principal value of largest size. A coupling is the size of eQVzz/h, for the isotope's tabulated quadrupole moment Q (Stone, IAEA, INDC(NDS)-0833, 2021). A site's number counts its element's sites in the structure's order."], "caution": "Some of these results are doubtful; see the notes after them.", "values": {"sites": {"Mg": {"Vzz_1e21_V_per_m2": 0.58, "asymmetry": 0.42, "isotope": "25Mg", "quadrupole_coupling_size_MHz": 2.77, "highest_NQR_line_MHz": 0.804}, "Ag1": {"Vzz_1e21_V_per_m2": -4.08, "asymmetry": 0.01}, "Ag2": {"Vzz_1e21_V_per_m2": -3.29, "asymmetry": 0.07}, "Zn1": {"Vzz_1e21_V_per_m2": 2.34, "asymmetry": 0.02, "Vzz_axis": "along a (towards a neighbouring Mg)", "isotope": "67Zn", "quadrupole_coupling_size_MHz": 6.9, "highest_NQR_line_MHz": 2.07}, "Zn2": {"Vzz_1e21_V_per_m2": 2.11, "asymmetry": 0.21, "Vzz_axis": "along a (towards a neighbouring Zn)", "isotope": "67Zn", "quadrupole_coupling_size_MHz": 6.23, "highest_NQR_line_MHz": 1.85}}}, "structure": {"cell": {"a": 5.539, "b": 8.925, "c": 15.548}, "sites": [["Mg", "8i", 0, 0, 0.1674], ["Ag", "8f", 0.25, 0.25, 0.25], ["Ag", "8g", 0.2484, 0, 0], ["Zn", "8i", 0, 0, 0.3375], ["Zn", "16m", 0, 0.2402, 0.4188]], "relaxed_in": "r²SCAN", "starting_structure": "a calculated one from the Alexandria database"}, "ground_state": {"method": "r²SCAN", "program": "dft", "energy_above_hull_meV_per_atom": 95, "magnetic_order": "none"}, "notes_on_the_results": {"notes": ["At Mg, Ag1 and Ag2, a coarser mesh of k-points may change the gradient by up to a quarter, or by 0.04 × 10²¹ V/m² where it is small."]}, "run_times": {"this_property": ["r²SCAN single point with electric field gradients, 2 runs (12 atoms): 20 s (480 k-points) and 25 s (980 k-points) on 16 vCPUs (Intel Xeon)."]}}